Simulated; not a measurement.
{"formula": "VAu5", "space_group": "Cmmm", "property": "surface energy and work function", "of": {"face": "(0 0 1)", "termination": "half a plane of Au, with VAu2 at 2.02 Å beneath it as cut"}, "method": {"name": "r²SCAN on a slab", "program": "dft", "known_error": "In our r²SCAN tests on four faces of Fe and Ni, work functions were 0.25 to 1.0 eV too low, and Fe's mean surface energy matched measurement; other magnets' are untested."}, "notes": ["The slab was started in the crystal's magnetic order, and no other was tried at the face.", "The surface stress is rough: in our test on one face of a metal, it went from 0.8 to 1.9 N/m with the mesh and the thickness.", "The moments are sizes, for each element's outermost atoms, however deep those lie. Each is within a sphere whose radius is about 0.4 of its atom's shortest bond, so a change in that bond at the face changes the value by that alone.", "The cut leaves half of one plane on each side, and a face that ends in a whole plane can have very different values.", "The cut breaks 42.9 Au–Au (2.84 to 2.98 Å) and 15.6 V–Au (2.84 to 2.90 Å) bonds per nm², for the two new faces together.", "The slab is bare and stoichiometric. A learned potential (PET-OMat) chose its cut and starting positions, from which r²SCAN relaxed it. A reconstruction may have been missed, and no other thickness was tried.", "The values leave out spin–orbit coupling.", "The remaining notes are on the crystal's structure and ground state.", "r²SCAN can give a metal moments that are too large, or that the real one lacks, and can choose the wrong order."], "values": {"surface_energy_J_per_m2": 1.26, "work_function_eV": 4.77, "tensile_surface_stress_averaged_over_directions_N_per_m": 1.5, "outer_atoms_move_out_from_slab_middle_A": {"Au": -0.23}, "moment_within_spheres_of_topmost_atoms_μB": {"V": 2.42}, "their_moment_within_spheres_in_the_crystal_μB": {"V": 2.54}}, "structure": {"cell": {"a": 4.17, "b": 12.298, "c": 4.03}, "sites": [["V", "2a", 0, 0, 0], ["Au", "2c", 0.5, 0, 0.5], ["Au", "4i", 0, 0.337, 0], ["Au", "4j", 0, 0.1628, 0.5]], "relaxed_in": "r²SCAN", "starting_structure": "a calculated one from the Alexandria database", "slab": {"atoms": 36, "thickness_A": 12.1, "surface_cell": {"a": 6.49, "b": 8.34, "gamma": 108.7}}}, "ground_state": {"method": "r²SCAN", "program": "dft", "energy_above_hull_meV_per_atom": 39, "magnetic_order": "antiferromagnetic"}, "notes_on_the_results": {"notes": ["Another cut of this face gives 1.21 J/m², as the mean of its two sides."]}, "run_times": {"this_property": ["The learned potential PET-OMat, first guess at the structure, which DFT may not use (12 atoms): 7 s on 4 vCPUs (AMD EPYC).", "The learned potential PET-OMat, screening and relaxations of candidate slabs, 3 runs (at most 96 atoms): from 34 s (1 face) to 3.5 min (13 faces) on 16 vCPUs (AMD EPYC), summing to 5.2 min.", "r²SCAN relaxation in a fixed cell, 6 runs (spin-polarised, cell with vacuum): from 1.9 min (24 atoms, 49 k-points, 4 steps) to 8.5 min (72 atoms, 15 k-points, 5 steps) on 16 vCPUs, summing to 25 min.", "r²SCAN single point, 10 runs (spin-polarised): from 57 s (12 atoms, 1,100 k-points) to 9.2 min (36 atoms, 63 k-points, cell with vacuum) on 16 vCPUs, summing to 40 min.", "Together these used 19 vCPU-hours.", "These runs were for 6 cuts of its faces together."]}}